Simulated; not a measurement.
{"material": "amorphous SiO₂/largely crystalline HfO₂ with an oxide layer of 75% Cs and 25% Ga", "family": "dipole layers between amorphous silica and largely crystalline hafnia", "design": {"dopant": "Ga", "codopant": "Cs", "share": 75}, "added_cations_1e14_per_cm2": {"Cs": 5.44, "Ga": 1.81}, "method": "Learned potentials made this structure. NEP89 quenched the two films, and PET-MAD relaxed them, and then, with every mass set to 25 u, melted the middle of the stack at 5000 K, held it at 3200 K for 4.5 ps, cooled it to 1400 K in 9 ps and then to 100 K, and relaxed it. r²SCAN at 500 eV (PAW, Γ point, dipole correction) then relaxed it for up to 12 steps, towards 0.12 eV/Å. Atoms tagged 0 stayed where the potentials put them, and those tagged 2 moved as one body. The undoped stacks' and crystalline oxides' values were calculated beforehand in the DFT code, with the same PAW files. A threshold shift is the vacuum step of a blank, which is the same stack with a layer of HfO₂, less this stack's.", "check_against_measurements": "This method missed its check: for six elements, differences between mean shifts were 0.32 V off, where 0.25 was allowed and predicting no change gives 0.44. That supports a large change's direction, and not its size. The other quantities are unchecked. No measured shift was compared for Cs. No measured shift was compared for Ga.", "limits": "There is no silicon channel, gate metal or fixed charge, and the layer was put at the interface by hand. The potentials have no explicit long-range electrostatics. PET-MAD's energies favour large dipoles more than r²SCAN's do, so it probably exaggerates differences between layers. The slab's free faces can set its gap. The melt's height is fixed by an assumed volume for each oxide, which the added thickness mostly repeats.", "note": "This is one small glass. Its step scatters from glass to glass by 0.6 to 1.2 V, depending on the layer, so only the mean of many is a prediction. A state's shares are as the DFT code divides it among the atoms, and another division would give other shares.", "zero_of_the_shifts": "The blank only adds HfO₂ to HfO₂, which should shift nothing, yet its vacuum step lies 0.26 ± 0.05 V from that of the stack with no layer, for an unknown cause. So the zero of these shifts is unsure by about that much, and those from the blank were mostly more negative than the measured ones.", "threshold_shift_of_all_cells_V": {"mean": -1.679, "standard_error": 0.126, "cells": 123, "mean_from_the_stack_with_no_layer": -1.419}, "r2SCAN": {"vacuum_step_hafnia_less_silica_eV": 2.595, "slab_gap_eV": 1.485, "highest_filled_state_shares": {"O": 0.96, "Si": 0.0, "Hf": 0.04, "Ga": 0.0, "Cs": 0.0}, "lowest_empty_state_shares": {"O": 0.68, "Si": 0.3, "Hf": 0.0, "Ga": 0.0, "Cs": 0.02}, "threshold_shift_V": -4.187, "largest_force_left_eV_per_angstrom": 0.462, "dopants": {"Cs": {"effective_coordination_number": 5.88, "oxygen_bond_angstrom": 3.084, "share_of_its_oxygens_on_Si": 0.56, "share_of_its_oxygens_on_Hf": 0.44}, "Ga": {"effective_coordination_number": 3.9, "oxygen_bond_angstrom": 1.848, "share_of_its_oxygens_on_Si": 0.0, "share_of_its_oxygens_on_Hf": 1.0}}, "Si_O_Si_bridges": 47, "oxygens_on_one_Si": 2, "O_O_bonds": 0}, "structure_from_the_learned_potentials": {"cell_angstrom": [10.5, 10.5, 30.0], "elements": "O O O Si O O Si O O Si Si Si O O Si Si O Si O Si O Si Si Si O O Si O Si O O O Si Si O O Si O O Si O O Si O O O O O O O O O O Si O Si Si O O Si O O O O O O O O Si O O O O O O O Hf Hf Hf Hf Hf Hf O Hf O Hf O O O O Hf O Hf O O O Hf O O Hf O O O O O O Hf Hf O O O O Hf Hf O O O O O O O O O O Hf O O O O O Hf Hf Hf Hf O Hf O Hf O O O O O Hf O O Ga Cs O O O O Cs Cs Ga Cs Cs Cs", "tags": "10010000100000111011110111110010001010000100001011110011000110000111010121122221211111121222112222112211111121212121211121222121221122221212122111111111111111", "positions_angstrom": [[0.237, 9.934, 13.578], [1.394, 6.51, 7.431], [8.62, 4.161, 5.174], [0.538, 6.512, 11.018], [8.257, 10.079, 8.714], [5.277, 7.773, 5.646], [3.845, 8.242, 6.214], [9.301, 0.424, 6.612], [4.982, 8.271, 10.211], [4.896, 7.31, 8.924], [1.675, 0.043, 8.799], [8.517, 4.153, 8.302], [9.757, 8.275, 7.345], [2.667, 0.768, 7.762], [8.341, 9.975, 10.333], [7.056, 2.289, 11.0], [5.822, 2.608, 12.016], [6.628, 7.547, 6.5], [4.317, 5.915, 9.655], [3.644, 0.274, 11.181], [4.034, 2.749, 9.896], [7.5, 7.77, 12.08], [4.367, 3.67, 6.216], [4.697, 8.244, 11.812], [9.811, 9.776, 11.034], [10.033, 5.307, 11.518], [8.466, 4.985, 11.188], [0.608, 7.713, 12.064], [2.022, 5.938, 6.049], [6.277, 7.185, 8.066], [4.988, 0.52, 10.425], [3.202, 4.806, 6.082], [3.911, 0.792, 6.752], [8.727, 9.536, 7.263], [6.578, 2.62, 9.481], [3.847, 7.892, 7.818], [10.155, 8.996, 12.487], [3.892, 2.138, 5.794], [4.679, 3.568, 7.806], [0.535, 7.675, 8.152], [0.061, 2.708, 6.343], [8.154, 3.425, 11.549], [7.195, 4.681, 5.844], [7.486, 8.92, 6.432], [1.434, 8.998, 8.396], [0.747, 5.16, 5.332], [8.73, 8.269, 12.994], [3.81, 9.864, 5.971], [0.059, 7.03, 9.561], [7.809, 0.856, 11.048], [6.06, 8.187, 12.695], [3.326, 1.622, 12.159], [7.202, 4.192, 7.382], [10.064, 4.243, 5.993], [7.548, 6.141, 11.86], [3.568, 5.691, 11.11], [5.148, 2.332, 8.734], [7.341, 6.294, 5.783], [0.371, 0.977, 8.598], [4.289, 2.762, 11.499], [2.237, 0.155, 10.305], [2.702, 7.331, 5.459], [9.688, 4.899, 7.445], [8.979, 2.593, 8.418], [5.714, 4.137, 5.366], [1.969, 5.783, 10.849], [3.807, 4.281, 11.883], [8.288, 5.043, 9.596], [9.943, 1.676, 7.467], [3.959, 6.841, 12.162], [5.21, 1.019, 7.748], [3.721, 9.473, 12.193], [9.986, 0.896, 24.826], [2.099, 1.726, 20.145], [10.266, 1.958, 20.78], [1.236, 3.289, 22.81], [2.989, 4.706, 23.292], [1.236, 2.044, 24.398], [8.242, 7.288, 24.401], [8.951, 5.721, 19.914], [6.488, 4.707, 23.291], [8.349, 2.616, 20.863], [4.431, 0.452, 18.952], [8.276, 8.888, 20.63], [2.995, 7.344, 20.074], [3.235, 9.224, 19.069], [9.527, 6.334, 18.036], [8.248, 8.538, 22.819], [0.879, 8.552, 18.938], [1.238, 5.817, 23.011], [9.989, 9.952, 23.304], [1.24, 8.538, 22.818], [1.195, 3.49, 20.637], [7.4, 7.052, 20.244], [9.992, 8.585, 24.781], [2.988, 8.587, 24.774], [8.237, 2.041, 24.396], [2.986, 3.339, 24.766], [7.096, 1.226, 17.491], [6.225, 4.086, 19.14], [9.987, 3.337, 24.772], [4.737, 0.568, 23.007], [10.157, 9.679, 21.145], [7.233, 4.534, 20.844], [1.839, 3.734, 18.715], [6.872, 5.491, 17.789], [3.099, 5.414, 19.274], [3.049, 2.035, 18.247], [4.739, 5.821, 23.003], [2.315, 6.217, 17.485], [6.485, 3.338, 24.762], [4.42, 3.575, 18.458], [2.986, 9.955, 23.3], [6.22, 7.19, 18.628], [2.992, 6.144, 24.82], [5.088, 5.787, 19.583], [8.24, 0.565, 23.012], [9.697, 7.258, 20.934], [2.114, 0.069, 18.123], [2.348, 9.689, 20.844], [2.987, 0.898, 24.822], [6.433, 2.203, 20.125], [1.235, 0.566, 23.013], [4.735, 3.294, 22.808], [6.487, 9.956, 23.3], [6.578, 9.842, 21.138], [6.489, 6.144, 24.819], [4.692, 8.286, 18.028], [8.243, 3.289, 22.81], [8.24, 5.818, 23.008], [0.655, 0.391, 19.719], [6.386, 0.363, 19.224], [4.736, 2.044, 24.392], [4.74, 7.291, 24.398], [9.988, 6.142, 24.824], [9.989, 4.704, 23.296], [8.503, 3.448, 18.92], [1.239, 7.289, 24.402], [7.352, 9.013, 18.703], [6.49, 8.586, 24.772], [2.873, 4.525, 21.144], [4.738, 8.543, 22.816], [6.485, 0.898, 24.82], [1.168, 7.832, 20.877], [10.357, 1.151, 17.912], [9.837, 4.362, 21.187], [8.693, 1.704, 18.181], [1.722, 3.777, 8.8], [2.832, 2.249, 16.361], [0.97, 5.86, 19.894], [8.447, 0.648, 19.829], [7.591, 8.579, 10.679], [0.324, 1.968, 12.326], [4.631, 4.271, 15.536], [0.765, 6.802, 18.208], [9.096, 9.269, 16.296], [0.304, 3.886, 16.381], [2.744, 10.123, 15.233]]}, "structure_after_r2SCAN": {"cell_angstrom": [10.5, 10.5, 30.0], "elements": "O O O Si O O Si O O Si Si Si O O Si Si O Si O Si O Si Si Si O O Si O Si O O O Si Si O O Si O O Si O O Si O O O O O O O O O O Si O Si Si O O Si O O O O O O O O Si O O O O O O O Hf Hf Hf Hf Hf Hf O Hf O Hf O O O O Hf O Hf O O O Hf O O Hf O O O O O O Hf Hf O O O O Hf Hf O O O O O O O O O O Hf O O O O O Hf Hf Hf Hf O Hf O Hf O O O O O Hf O O Ga Cs O O O O Cs Cs Ga Cs Cs Cs", "tags": "10010000100000111011110111110010001010000100001011110011000110000111010121122221211111121222112222112211111121212121211121222121221122221212122111111111111111", "positions_angstrom": [[0.315, 10.012, 13.523], [1.394, 6.51, 7.431], [8.62, 4.161, 5.174], [0.566, 6.549, 11.033], [8.257, 10.079, 8.714], [5.277, 7.773, 5.646], [3.845, 8.242, 6.214], [9.301, 0.424, 6.612], [5.019, 8.358, 10.147], [4.896, 7.31, 8.924], [1.675, 0.043, 8.799], [8.517, 4.153, 8.302], [9.757, 8.275, 7.345], [2.667, 0.768, 7.762], [8.371, 9.974, 10.331], [7.1, 2.303, 10.957], [5.871, 2.622, 11.974], [6.628, 7.547, 6.5], [4.331, 5.972, 9.693], [3.64, 0.462, 11.085], [4.128, 3.056, 9.921], [7.567, 7.771, 12.05], [4.367, 3.67, 6.216], [4.766, 8.383, 11.759], [9.844, 9.803, 10.983], [10.058, 5.35, 11.524], [8.506, 4.982, 11.186], [0.671, 7.778, 12.023], [2.022, 5.938, 6.049], [6.277, 7.185, 8.066], [4.86, 0.774, 10.122], [3.202, 4.806, 6.082], [3.911, 0.792, 6.752], [8.727, 9.536, 7.263], [6.621, 2.648, 9.434], [3.847, 7.892, 7.818], [10.223, 9.072, 12.454], [3.892, 2.138, 5.794], [4.679, 3.568, 7.806], [0.535, 7.675, 8.152], [0.061, 2.708, 6.343], [8.227, 3.41, 11.506], [7.195, 4.681, 5.844], [7.486, 8.92, 6.432], [1.434, 8.998, 8.396], [0.747, 5.16, 5.332], [8.804, 8.285, 12.929], [3.81, 9.864, 5.971], [0.083, 7.015, 9.553], [7.723, 0.811, 11.025], [6.122, 8.219, 12.64], [3.347, 1.789, 12.064], [7.202, 4.192, 7.382], [10.064, 4.243, 5.993], [7.571, 6.133, 11.85], [3.592, 5.808, 11.162], [5.148, 2.332, 8.734], [7.341, 6.294, 5.783], [0.371, 0.977, 8.598], [4.349, 2.956, 11.518], [2.228, 0.173, 10.295], [2.702, 7.331, 5.459], [9.688, 4.899, 7.445], [8.979, 2.593, 8.418], [5.714, 4.137, 5.366], [1.996, 5.804, 10.884], [3.947, 4.464, 11.998], [8.323, 5.057, 9.587], [9.943, 1.676, 7.467], [3.895, 7.062, 12.118], [5.21, 1.019, 7.748], [3.958, 9.726, 12.112], [9.483, 2.027, 24.42], [1.573, 2.828, 19.676], [9.752, 3.067, 20.344], [0.733, 4.42, 22.404], [2.486, 5.838, 22.885], [0.733, 3.175, 23.991], [7.739, 8.42, 23.995], [8.465, 6.853, 19.558], [5.985, 5.839, 22.884], [7.846, 3.735, 20.462], [3.909, 1.539, 18.485], [7.76, 9.982, 20.253], [2.475, 8.483, 19.659], [2.67, 10.344, 18.602], [9.038, 7.444, 17.654], [7.745, 9.669, 22.412], [0.33, 9.668, 18.508], [0.735, 6.948, 22.604], [9.486, 11.084, 22.898], [0.737, 9.67, 22.411], [0.698, 4.574, 20.253], [6.903, 8.164, 19.824], [9.489, 9.716, 24.374], [2.485, 9.718, 24.368], [7.734, 3.173, 23.99], [2.483, 4.47, 24.36], [6.52, 2.266, 17.046], [5.746, 5.177, 18.685], [9.484, 4.469, 24.365], [4.234, 1.7, 22.601], [9.65, 10.794, 20.72], [6.776, 5.65, 20.374], [1.354, 4.865, 18.303], [6.296, 6.658, 17.3], [2.595, 6.548, 18.931], [2.529, 3.16, 17.815], [4.236, 6.952, 22.596], [1.806, 7.314, 17.071], [5.982, 4.469, 24.355], [3.963, 4.606, 18.03], [2.483, 11.086, 22.894], [5.67, 8.288, 18.241], [2.49, 7.275, 24.413], [4.59, 6.857, 19.174], [7.737, 1.696, 22.605], [9.191, 8.383, 20.576], [1.602, 1.182, 17.593], [1.759, 10.838, 20.339], [2.484, 2.03, 24.416], [5.957, 3.306, 19.708], [0.732, 1.698, 22.606], [4.232, 4.426, 22.401], [5.984, 11.087, 22.893], [6.078, 10.988, 20.729], [5.986, 7.276, 24.412], [4.14, 9.365, 17.552], [7.74, 4.42, 22.403], [7.737, 6.949, 22.601], [0.098, 1.507, 19.279], [5.858, 1.454, 18.854], [4.233, 3.176, 23.985], [4.238, 8.422, 23.991], [9.485, 7.274, 24.417], [9.486, 5.835, 22.889], [7.968, 4.521, 18.44], [0.736, 8.421, 23.996], [6.783, 10.114, 18.288], [5.987, 9.718, 24.365], [2.377, 5.64, 20.732], [4.236, 9.674, 22.409], [5.982, 2.029, 24.414], [0.643, 8.98, 20.495], [9.815, 2.284, 17.394], [9.337, 5.457, 20.769], [8.126, 2.766, 17.734], [1.586, 3.682, 9.08], [2.393, 3.41, 15.892], [0.452, 6.98, 19.503], [7.976, 1.717, 19.348], [7.648, 8.551, 10.632], [0.391, 2.233, 14.209], [3.705, 5.936, 15.368], [0.288, 7.909, 17.842], [8.85, 10.149, 16.179], [-0.461, 5.235, 16.195], [4.071, 11.334, 15.238]]}, "run_times": ["melt and quench of 2 cells with the learned potential PET-MAD, 64 runs (158 atoms): 3,193 to 6,081 s each on 4 vCPUs (AMD EPYC).", "r²SCAN relaxation, 125 runs (158 atoms): 126 to 1,366 s each on 16 vCPUs (AMD EPYC, Intel Xeon).", "HSE06 single point, 4 runs (158 atoms): 643 to 978 s each on 16 vCPUs (AMD EPYC, Intel Xeon)."]}